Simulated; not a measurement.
{"formula": "BaAuZn", "space_group": "P6_3/mmc", "property": "Bader charges", "method": {"name": "r²SCAN, with Bader's analysis of the density", "program": "our DFT code", "known_error": "In our tests on over 100 crystals, our DFT code's and VASP's mean charges of an element differed by 0.01 e in the median, and by about 0.3 e at most, in perchlorates, where our DFT code's match a calculation with all the electrons."}, "notes": ["A Bader charge is not an oxidation state: in a salt it's usually smaller, and in an alloy it also counts how the atoms share the space.", "Our own script averages the atoms' charges, and gives any maximum of the density on a bond between two like atoms of a non-metal or metalloid to those atoms.", "Electrons between the atoms, as in an electride, count as an atom's unless the density has a maximum there.", "The values leave out spin–orbit coupling."], "values": {"mean_charges_e": {"Ba": 1.26, "Au": -1.19, "Zn": -0.07}, "mean_basin_volumes_Å3": {"Ba": 28.0, "Au": 33.6, "Zn": 22.0}}, "structure": {"cell": {"a": 4.631, "c": 9.002}, "sites": [["Ba", "2a", 0, 0, 0], ["Au", "2c", "1/3", "2/3", 0.25], ["Zn", "2d", "1/3", "2/3", 0.75]], "relaxed_in": "r²SCAN", "starting_structure": "a calculated one, made by putting other elements into a structure from the Materials Project or the Crystallography Open Database and relaxing it with the learned potential PET-OMat"}, "ground_state": {"method": "r²SCAN", "program": "our DFT code", "energy_above_hull_meV_per_atom": 0, "magnetic_order": "none"}, "run_times": {"this_property": ["Our DFT code, r²SCAN single point with Bader charges (6 atoms, 726 k-points): 20 s on 4 vCPUs (AMD EPYC)."]}}